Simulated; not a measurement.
{"formula": "Ni3PdGe4", "space_group": "Pm", "property": "electric field gradients and quadrupole couplings", "method": {"name": "r²SCAN", "program": "our DFT code", "known_error": "In our tests on 74 crystals, 83 quadrupole couplings of various elements lay typically 10% from the measured ones, and within 25% four times in five, though small ones can be far off."}, "notes": ["The gradients are for atoms at rest. Vzz is the tensor's principal value of largest size. A coupling is the size of eQVzz/h, for the isotope's tabulated quadrupole moment Q (Stone, IAEA, INDC(NDS)-0833, 2021). A site's number counts its element's sites in the structure's order.", "The gradient at Pd is what is left of large parts that cancel. In our repeats of gradients over 0.3 × 10²¹ V/m² that passed our other checks, our DFT code's and VASP's sizes differed by over a quarter at 3 of 36 sites of Pd and 12 of 55 of Pt."], "caution": "Some of these results are doubtful; see the notes after them.", "structure": {"cell": {"a": 5.446, "b": 3.47, "c": 5.939, "beta": 90.22}, "sites": [["Ni", "1a", 0, 0, 0], ["Ni", "1a", 0.4914, 0, 0.891], ["Ni", "1b", 0.5034, 0.5, 0.5093], ["Pd", "1b", 0.0045, 0.5, 0.387], ["Ge", "1a", 0.3277, 0, 0.2737], ["Ge", "1a", 0.7987, 0, 0.6264], ["Ge", "1b", 0.1964, 0.5, 0.7894], ["Ge", "1b", 0.6869, 0.5, 0.0997]], "relaxed_in": "r²SCAN", "starting_structure": "a calculated one from the Open Quantum Materials Database"}, "values": {"sites": {"Ni1": {"Vzz_1e21_V_per_m2": 1.07, "asymmetry": 0.66, "isotope": "61Ni", "quadrupole_coupling_size_MHz": 4.18, "highest_NQR_line_MHz": 2.24}, "Ni2": {"Vzz_1e21_V_per_m2": -1.56, "asymmetry": 0.29, "isotope": "61Ni", "quadrupole_coupling_size_MHz": 6.12, "highest_NQR_line_MHz": 3.1}, "Ni3": {"Vzz_1e21_V_per_m2": -1.67, "asymmetry": 0.21, "isotope": "61Ni", "quadrupole_coupling_size_MHz": 6.53, "highest_NQR_line_MHz": 3.29}, "Pd": {"Vzz_1e21_V_per_m2": 3.26, "asymmetry": 0.54, "isotope": "105Pd", "quadrupole_coupling_size_MHz": 52.0, "highest_NQR_line_MHz": 14.8}, "Ge1": {"Vzz_1e21_V_per_m2": -5.62, "asymmetry": 0.34, "Vzz_axis": "towards a neighbouring Ni", "isotope": "73Ge", "quadrupole_coupling_size_MHz": 26.7, "highest_NQR_line_MHz": 4.4}, "Ge2": {"Vzz_1e21_V_per_m2": -5.85, "asymmetry": 0.17, "Vzz_axis": "towards a neighbouring Ni", "isotope": "73Ge", "quadrupole_coupling_size_MHz": 27.7, "highest_NQR_line_MHz": 4.61}, "Ge3": {"Vzz_1e21_V_per_m2": 8.11, "asymmetry": 0.62, "Vzz_axis": "at 87° to its shortest bond (to Ni)", "isotope": "73Ge", "quadrupole_coupling_size_MHz": 38.4, "highest_NQR_line_MHz": 6.2}, "Ge4": {"Vzz_1e21_V_per_m2": 8.23, "asymmetry": 0.65, "Vzz_axis": "at 82° to its shortest bond (to Ni)", "isotope": "73Ge", "quadrupole_coupling_size_MHz": 39.0, "highest_NQR_line_MHz": 6.27}}}, "ground_state": {"method": "r²SCAN", "program": "our DFT code", "energy_above_hull_meV_per_atom": 19, "magnetic_order": "none"}, "notes_on_the_results": {"notes": ["By Löwdin's projections, Ge2's p orbital along the axis of Vzz holds 1.01 electrons, and the two across it 0.92 each on average; Ge3's p orbital along the axis of Vzz holds 0.87 electrons, and the two across it 1.00 each on average; Ge4's p orbital along the axis of Vzz holds 0.87 electrons, and the two across it 0.99 each on average. These counts move charge from anions to cations, so they compare only between sites with like neighbours, and to about 0.03 electron. In our tests an imbalance of under 0.2 electron followed the gradient poorly.", "The gradient at Ni1, Ni2 and Ni3 is less sure than the known error says. In our repeats of gradients over 0.3 × 10²¹ V/m² that passed our other checks, our DFT code's and VASP's sizes differed by over a quarter at 17 of 48 sites of Ni and 12 of 44 of Ir, against 4% of all others.", "At Ni1, Ni2, Ni3 and Pd, a coarser mesh of k-points may change the gradient by up to a quarter, or by 0.04 × 10²¹ V/m² where it is small."]}, "run_times": {"this_property": ["Our DFT code, r²SCAN single point with electric field gradients, 2 runs (8 atoms): 43 s (1,620 k-points) and 89 s (3,400 k-points) on 16 vCPUs (AMD EPYC).", "Our DFT code, r²SCAN single point (8 atoms, 770 k-points): 32 s on 16 vCPUs (AMD EPYC).", "Together these used 44 vCPU-minutes."]}}